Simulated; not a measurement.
{"material": "WSi₂ on O-terminated diamond(111)", "family": "contacts to diamond", "design": {"semiconductor": "diamond", "face": "(111)", "contact": "WSi2", "termination": "O"}, "name": "WSi₂ on O-terminated diamond(111)", "semiconductor": "diamond", "semiconductor_face": "(111)", "contact": "WSi2", "contact_structure": "MoSi₂ type", "contact_space_group": "I4/mmm", "spin": "none, so any magnetic order is left out", "terminating_element": "O", "segregated_element": null, "method": "Periodic cells of alternating semiconductor and contact, each with two interfaces and its own orientation of the contact, which takes the strain. The learned potential PET-MAD chose each cell's endings and arrangement. Our DFT code then relaxed all but the semiconductor's middle in r²SCAN (PAW, 480 eV). A barrier joins r²SCAN's Fermi level to the bulk's HSE06 band edges through the electrostatic potential in that middle, with spin–orbit coupling in the valence edge. It and the interface energy are means of the cell's two interfaces. The interface energy is against the bulk semiconductor and the strained contact, whose strain energy is the learned potential's, at the chemical potentials given, which are in the middle of any range that is left free, and against the pure element for any added atoms. That with no reservoir has each cell at the potentials that favour it least, of those that the two crystals allow. A relaxation has settled once its forces are under 0.12 eV/Å and the next step promises under 0.03 eV, or once they are under 0.35 eV/Å and two steps have gained under 0.03 eV.", "check_against_measurements": {"summary": "This method failed its comparison with measurements on such contacts. Against published hole barriers of 38 contacts on bare or terminated diamond, it was 0.62 eV off (root mean square), and 0.31 eV too high on average. The difference between two contacts or terminations was 0.66 eV off, which ties with the 0.67 eV of predicting none. Compounds and interface energies are unchecked. That comparison came before terminated faces were made to keep their order, and a rerun of most of those cases was no better. The calculated gap is 5.30 eV, against a measured 5.47 (as quoted by Baumann and Nemanich, Journal of Applied Physics 83, 2072, 1998). So these values are this method's, and aren't known to be a real contact's.", "properties": {}}, "notes": ["the interface energy includes the added atoms' binding, against their own gas or crystal, so it can be negative", "every interface is clean and at 0 K; the search lets the outer 3 to 4 Å of each crystal mix, which for a reactive metal can take up most or all of the contact, as that may be only 11 Å thick", "the search is short and can miss the lowest arrangement, and the barriers have no image lowering or band bending", "the k-mesh is shifted to leave out the zone's centre, so states at a band's very edge aren't sampled; a negative barrier means that the Fermi level lies in the band, and its size is rough", "VASP supplied the band edges' small steps from the k-mesh to the true extrema, and the spin–orbit shift", "each face has one terminating atom for each of its outer atoms, and the search favoured arrangements that keep that layer on it under the contact"], "electron_barrier_eV": 2.47, "hole_barrier_eV": 2.83, "hse06_band_gap_eV": 5.3, "interface_energy_J_per_m2": -4.38, "interface_energy_with_no_reservoir_J_per_m2": -4.1, "values_are": "means over the cells", "cells_without_a_result": 0, "barrier_standard_error_eV": 0.35, "barrier_standard_error_is": "from these cells' scatter", "chemical_potentials_against_the_elements_eV": {"C": 0.0, "W": -0.47, "Si": -0.23}, "cells": [{"contact_face": "(101)", "contact_strains_percent": [4.9, -3.4], "area_angstrom2": 27.4, "formula": "C100O10Si20W8", "electron_barrier_eV": 2.61, "hole_barrier_eV": 2.69, "interface_energy_J_per_m2": -4.67, "k_mesh": [6, 4, 1], "largest_force_eV_per_angstrom": 0.18, "relaxation_settled": true, "thickest_mixed_layer_angstrom": 0.0, "contact_atoms": 28, "contact_atoms_over_3.6_angstrom_from_the_semiconductors": 24, "structure_from_the_learned_potential": {"lattice_angstrom": [[0.0, 4.361, 0.0], [-6.294, -2.18, 0.0], [-1.923, -1.26, 37.328]], "species": ["Si", "Si", "W", "W", "Si", "Si", "Si", "Si", "O", "O", "O", "O", "O", "C", "C", "C", "C", "C", "C", "C", "C", "C", "C", "C", "C", "C", "C", "C", "C", "C", "C", "C", "C", "C", "C", "C", "C", "C", "C", "C", "C", "C", "C", "C", "C", "C", "C", "C", "C", "C", "C", "C", "C", "C", "C", "C", "C", "C", "C", "C", "C", "C", "C", "C", "C", "C", "C", "C", "C", "C", "C", "C", "C", "C", "C", "C", "C", "C", "C", "C", "C", "C", "C", "C", "C", "C", "C", "C", "C", "C", "C", "C", "C", "C", "C", "C", "C", "C", "C", "C", "C", "C", "C", "C", "C", "C", "C", "C", "C", "C", "C", "C", "C", "O", "O", "O", "O", "O", "Si", "Si", "Si", "Si", "W", "W", "Si", "Si", "Si", "Si", "W", "W", "Si", "Si", "Si", "Si", "W", "W", "Si", "Si"], "cartesian_positions_angstrom": [[-3.778, 0.462, -16.28], [-0.652, 1.544, -16.274], [-4.705, 2.668, -15.272], [-1.542, 3.737, -15.26], [-5.643, 0.542, -14.54], [-2.537, 1.611, -14.478], [-4.896, -1.43, -12.797], [-1.391, 3.602, -12.79], [-6.295, 2.195, -11.988], [-1.244, 2.2, -11.944], [-5.032, -0.025, -11.952], [-2.518, 0.022, -11.922], [-3.781, 2.141, -11.924], [-1.257, 2.192, -10.535], [-5.032, -0.004, -10.541], [-2.511, 0.002, -10.522], [-3.775, 2.179, -10.524], [0.001, 4.366, -10.51], [-6.289, 0.729, -10.021], [-1.256, 0.736, -10.018], [-3.774, 0.725, -10.02], [-5.031, -1.451, -10.004], [-2.515, 2.908, -10.002], [-6.287, 0.732, -8.475], [-1.257, 0.735, -8.474], [-3.773, 0.723, -8.477], [-5.034, -1.452, -8.467], [-2.513, 2.908, -8.467], [0.002, 1.457, -7.957], [-1.254, 3.641, -7.961], [-2.518, 1.455, -7.956], [-5.028, 1.455, -7.958], [-3.771, -0.727, -7.956], [-6.294, -0.728, -6.415], [-2.512, 1.455, -6.416], [-5.032, 1.453, -6.418], [-1.256, 3.638, -6.418], [-3.774, -0.726, -6.416], [-2.516, 0.002, -5.904], [-5.033, -0.0, -5.906], [-1.255, 2.184, -5.902], [-6.289, 2.178, -5.902], [-3.773, 2.181, -5.906], [-5.036, 0.001, -4.368], [-2.516, 0.002, -4.365], [-1.262, 2.18, -4.364], [-6.291, -2.18, -4.364], [-3.776, 2.179, -4.366], [-5.033, -1.452, -3.854], [-2.519, 2.91, -3.854], [-3.777, 0.726, -3.854], [-0.001, 2.906, -3.854], [-1.256, 0.726, -3.853], [-5.036, -1.454, -2.313], [-2.518, 2.907, -2.313], [-3.777, 0.727, -2.313], [0.0, 2.907, -2.313], [-1.259, 0.727, -2.313], [-3.777, -0.727, -1.799], [-1.259, 3.634, -1.799], [-2.518, 1.454, -1.799], [-5.036, 1.454, -1.799], [0.0, 1.454, -1.799], [-3.777, -0.727, -0.257], [-1.259, 3.634, -0.257], [-2.518, 1.454, -0.257], [-5.036, 1.454, -0.257], [0.0, 1.454, -0.257], [-2.518, 0.0, 0.257], [0.0, 4.361, 0.257], [-1.259, 2.18, 0.257], [-3.777, 2.18, 0.257], [-5.036, 0.0, 0.257], [-2.518, 0.0, 1.799], [0.0, 4.361, 1.799], [-1.259, 2.18, 1.799], [-3.777, 2.18, 1.799], [-5.036, 0.0, 1.799], [-1.259, 0.727, 2.313], [-5.036, -1.454, 2.313], [0.0, 2.907, 2.313], [-2.518, 2.907, 2.313], [-3.777, 0.727, 2.313], [-1.26, 0.731, 3.854], [-5.034, -1.449, 3.853], [0.002, 2.91, 3.854], [-2.517, 2.91, 3.852], [-3.777, 0.728, 3.853], [-2.52, 1.457, 4.367], [0.001, 1.455, 4.365], [-3.775, -0.724, 4.368], [-5.034, 1.457, 4.368], [-1.258, 3.637, 4.367], [-2.517, 1.454, 5.906], [-6.288, -0.724, 5.904], [-3.772, -0.724, 5.906], [-5.034, 1.454, 5.909], [-1.257, 3.635, 5.907], [-2.514, 0.003, 6.424], [-3.775, 2.183, 6.421], [-1.253, 2.18, 6.417], [-6.295, 2.181, 6.42], [-5.031, -0.001, 6.423], [-2.517, 0.004, 7.965], [-3.772, 2.18, 7.956], [-1.259, 2.184, 7.955], [-5.032, -0.005, 7.966], [-6.293, 2.187, 7.967], [-6.29, 0.728, 8.457], [-2.515, 2.915, 8.468], [-3.776, 0.726, 8.472], [-5.027, -1.46, 8.486], [-1.261, 0.736, 8.484], [-2.508, 2.945, 9.869], [-3.766, 0.712, 9.874], [-5.035, -1.463, 9.896], [-1.257, 0.758, 9.898], [-6.287, 0.72, 9.939], [-4.894, 1.494, 10.741], [-1.39, 2.162, 10.745], [-3.748, -0.872, 12.425], [-0.644, 0.201, 12.489], [-4.742, 1.365, 13.204], [-1.579, 2.434, 13.219], [-5.633, -0.8, 14.219], [-2.509, 0.283, 14.226], [-0.254, 3.553, 15.16], [-3.403, 2.461, 15.158], [-4.323, 0.286, 16.168], [-1.178, 1.376, 16.167], [-5.239, 2.473, 17.155], [-2.089, 3.563, 17.155], [-6.119, 0.283, 18.121], [-2.97, 1.373, 18.12], [-3.888, -0.802, 19.106], [-0.738, 0.288, 19.108], [-4.803, 1.384, 20.118], [-1.659, 2.473, 20.116]]}, "structure_relaxed_in_r2scan": {"lattice_angstrom": [[0.0, 4.361, 0.0], [-6.294, -2.18, 0.0], [-1.837, -1.339, 37.385]], "species": ["Si", "Si", "W", "W", "Si", "Si", "Si", "Si", "O", "O", "O", "O", "O", "C", "C", "C", "C", "C", "C", "C", "C", "C", "C", "C", "C", "C", "C", "C", "C", "C", "C", "C", "C", "C", "C", "C", "C", "C", "C", "C", "C", "C", "C", "C", "C", "C", "C", "C", "C", "C", "C", "C", "C", "C", "C", "C", "C", "C", "C", "C", "C", "C", "C", "C", "C", "C", "C", "C", "C", "C", "C", "C", "C", "C", "C", "C", "C", "C", "C", "C", "C", "C", "C", "C", "C", "C", "C", "C", "C", "C", "C", "C", "C", "C", "C", "C", "C", "C", "C", "C", "C", "C", "C", "C", "C", "C", "C", "C", "C", "C", "C", "C", "C", "O", "O", "O", "O", "O", "Si", "Si", "Si", "Si", "W", "W", "Si", "Si", "Si", "Si", "W", "W", "Si", "Si", "Si", "Si", "W", "W", "Si", "Si"], "cartesian_positions_angstrom": [[-3.824, 0.478, -16.29], [-0.666, 1.566, -16.288], [-4.73, 2.7, -15.285], [-1.576, 3.776, -15.249], [-5.645, 0.562, -14.545], [-2.546, 1.635, -14.531], [-4.912, -1.44, -12.824], [-1.393, 3.61, -12.817], [-6.299, 2.185, -11.995], [-1.253, 2.206, -11.95], [-5.038, -0.038, -11.945], [-2.521, 0.018, -11.92], [-3.789, 2.149, -11.922], [-1.265, 2.192, -10.551], [-5.032, -0.011, -10.546], [-2.518, -0.001, -10.533], [-3.782, 2.177, -10.533], [-0.003, 4.363, -10.522], [-6.293, 0.725, -10.034], [-1.26, 0.735, -10.032], [-3.777, 0.724, -10.025], [-5.038, -1.455, -10.013], [-2.522, 2.906, -10.016], [-6.292, 0.729, -8.485], [-1.26, 0.73, -8.485], [-3.775, 0.723, -8.482], [-5.045, -1.456, -8.475], [-2.52, 2.91, -8.479], [-0.006, 1.456, -7.966], [-1.257, 3.635, -7.969], [-2.518, 1.457, -7.967], [-5.034, 1.451, -7.964], [-3.782, -0.73, -7.966], [-6.298, -0.724, -6.425], [-2.519, 1.453, -6.425], [-5.035, 1.452, -6.424], [-1.258, 3.638, -6.426], [-3.779, -0.726, -6.426], [-2.52, 0.0, -5.912], [-5.038, -0.0, -5.911], [-1.262, 2.184, -5.911], [-6.292, 2.182, -5.912], [-3.777, 2.182, -5.912], [-5.036, 0.002, -4.37], [-2.516, 0.001, -4.37], [-1.26, 2.182, -4.369], [-6.294, -2.18, -4.37], [-3.778, 2.18, -4.37], [-5.036, -1.452, -3.855], [-2.519, 2.909, -3.854], [-3.776, 0.727, -3.855], [-0.0, 2.908, -3.854], [-1.257, 0.729, -3.854], [-5.036, -1.454, -2.313], [-2.518, 2.907, -2.313], [-3.777, 0.727, -2.313], [0.0, 2.907, -2.313], [-1.259, 0.727, -2.313], [-3.777, -0.727, -1.799], [-1.259, 3.634, -1.799], [-2.518, 1.454, -1.799], [-5.036, 1.454, -1.799], [0.0, 1.454, -1.799], [-3.777, -0.727, -0.257], [-1.259, 3.634, -0.257], [-2.518, 1.454, -0.257], [-5.036, 1.454, -0.257], [0.0, 1.454, -0.257], [-2.518, 0.0, 0.257], [0.0, 4.361, 0.257], [-1.259, 2.18, 0.257], [-3.777, 2.18, 0.257], [-5.036, 0.0, 0.257], [-2.518, 0.0, 1.799], [0.0, 4.361, 1.799], [-1.259, 2.18, 1.799], [-3.777, 2.18, 1.799], [-5.036, 0.0, 1.799], [-1.259, 0.727, 2.313], [-5.036, -1.454, 2.313], [0.0, 2.907, 2.313], [-2.518, 2.907, 2.313], [-3.777, 0.727, 2.313], [-1.261, 0.726, 3.853], [-5.037, -1.453, 3.854], [0.001, 2.907, 3.855], [-2.518, 2.908, 3.856], [-3.776, 0.727, 3.853], [-2.518, 1.454, 4.368], [-0.002, 1.453, 4.368], [-3.778, -0.725, 4.369], [-5.034, 1.454, 4.368], [-1.258, 3.634, 4.369], [-2.523, 1.454, 5.908], [-6.299, -0.726, 5.909], [-3.779, -0.724, 5.911], [-5.04, 1.452, 5.911], [-1.26, 3.634, 5.91], [-2.518, 0.003, 6.424], [-3.78, 2.183, 6.423], [-1.262, 2.181, 6.42], [-6.299, 2.181, 6.427], [-5.041, -0.004, 6.428], [-2.521, 0.004, 7.967], [-3.776, 2.183, 7.959], [-1.259, 2.184, 7.958], [-5.035, -0.008, 7.977], [-6.298, 2.181, 7.977], [-6.294, 0.724, 8.468], [-2.516, 2.913, 8.475], [-3.778, 0.729, 8.479], [-5.033, -1.465, 8.497], [-1.265, 0.738, 8.488], [-2.511, 2.937, 9.865], [-3.775, 0.707, 9.866], [-5.044, -1.482, 9.895], [-1.26, 0.768, 9.888], [-6.296, 0.724, 9.942], [-4.904, 1.476, 10.763], [-1.389, 2.169, 10.77], [-3.755, -0.903, 12.477], [-0.656, 0.17, 12.492], [-4.726, 1.317, 13.194], [-1.572, 2.393, 13.231], [-5.637, -0.832, 14.233], [-2.478, 0.256, 14.236], [-0.233, 3.504, 15.179], [-3.377, 2.423, 15.172], [-4.3, 0.248, 16.173], [-1.145, 1.331, 16.184], [-5.209, 2.434, 17.18], [-2.06, 3.521, 17.184], [-6.08, 0.235, 18.147], [-2.931, 1.322, 18.151], [-3.84, -0.853, 19.158], [-0.701, 0.245, 19.146], [-4.763, 1.333, 20.159], [-1.612, 2.432, 20.152]]}}, {"contact_face": "(101)", "contact_strains_percent": [4.9, -3.4], "area_angstrom2": 27.4, "formula": "C100O10Si20W8", "electron_barrier_eV": 2.56, "hole_barrier_eV": 2.74, "interface_energy_J_per_m2": -4.66, "k_mesh": [6, 4, 1], "largest_force_eV_per_angstrom": 0.324, "relaxation_settled": true, "thickest_mixed_layer_angstrom": 0.0, "contact_atoms": 28, "contact_atoms_over_3.6_angstrom_from_the_semiconductors": 24, "structure_from_the_learned_potential": {"lattice_angstrom": [[0.0, 4.361, 0.0], [-6.294, -2.18, 0.0], [1.898, 2.681, 37.323]], "species": ["Si", "Si", "W", "W", "Si", "Si", "Si", "Si", "O", "O", "O", "O", "O", "C", "C", "C", "C", "C", "C", "C", "C", "C", "C", "C", "C", "C", "C", "C", "C", "C", "C", "C", "C", "C", "C", "C", "C", "C", "C", "C", "C", "C", "C", "C", "C", "C", "C", "C", "C", "C", "C", "C", "C", "C", "C", "C", "C", "C", "C", "C", "C", "C", "C", "C", "C", "C", "C", "C", "C", "C", "C", "C", "C", "C", "C", "C", "C", "C", "C", "C", "C", "C", "C", "C", "C", "C", "C", "C", "C", "C", "C", "C", "C", "C", "C", "C", "C", "C", "C", "C", "C", "C", "C", "C", "C", "C", "C", "C", "C", "C", "C", "C", "C", "O", "O", "O", "O", "O", "Si", "Si", "Si", "Si", "W", "W", "Si", "Si", "Si", "Si", "W", "W", "Si", "Si", "Si", "Si", "W", "W", "Si", "Si"], "cartesian_positions_angstrom": [[0.015, 1.748, -16.275], [-3.11, 0.665, -16.268], [-5.353, 1.72, -15.27], [-2.222, 2.831, -15.253], [-4.417, -0.513, -14.533], [-1.224, 0.594, -14.47], [-5.168, 1.435, -12.793], [-2.376, 2.943, -12.788], [-3.769, 2.172, -11.988], [-5.049, 0.028, -11.949], [-2.529, -0.018, -11.942], [-1.259, 2.148, -11.922], [-0.0, 0.032, -11.922], [-5.039, 0.014, -10.536], [-2.514, -0.009, -10.534], [-1.261, 2.176, -10.521], [-6.29, -2.175, -10.522], [-3.778, 2.183, -10.508], [-3.775, 0.725, -10.02], [-1.256, 0.722, -10.013], [-5.037, -1.442, -10.014], [-6.298, 0.73, -10.007], [-2.515, 2.905, -9.999], [-3.774, 0.728, -8.476], [-1.255, 0.725, -8.472], [-5.031, -1.453, -8.468], [-0.0, 2.905, -8.472], [-2.518, 2.903, -8.462], [-5.034, 1.451, -7.958], [-2.514, 1.448, -7.953], [-1.256, 3.635, -7.953], [-3.775, -0.725, -7.953], [0.004, 1.453, -7.953], [-5.033, 1.451, -6.419], [-3.773, -0.73, -6.414], [-2.516, 1.453, -6.416], [-1.256, 3.632, -6.414], [0.006, 1.452, -6.414], [-5.03, -0.002, -5.907], [-3.776, 2.177, -5.905], [0.005, 4.36, -5.908], [-2.515, -0.001, -5.904], [-1.254, 2.177, -5.905], [-3.775, 2.18, -4.365], [-5.036, 0.003, -4.367], [0.004, -0.0, -4.367], [-1.259, 2.178, -4.364], [-2.516, -0.002, -4.363], [-5.033, -1.451, -3.852], [-2.517, 2.906, -3.849], [-3.776, 0.726, -3.851], [-0.001, 2.907, -3.851], [-1.256, 0.723, -3.851], [-5.036, -1.454, -2.313], [-2.518, 2.907, -2.313], [-3.777, 0.727, -2.313], [0.0, 2.907, -2.313], [-1.259, 0.727, -2.313], [-3.777, -0.727, -1.799], [-1.259, 3.634, -1.799], [-2.518, 1.454, -1.799], [-5.036, 1.454, -1.799], [0.0, 1.454, -1.799], [-3.777, -0.727, -0.257], [-1.259, 3.634, -0.257], [-2.518, 1.454, -0.257], [-5.036, 1.454, -0.257], [0.0, 1.454, -0.257], [-2.518, 0.0, 0.257], [0.0, 4.361, 0.257], [-1.259, 2.18, 0.257], [-3.777, 2.18, 0.257], [-5.036, 0.0, 0.257], [-2.518, 0.0, 1.799], [0.0, 4.361, 1.799], [-1.259, 2.18, 1.799], [-3.777, 2.18, 1.799], [-5.036, 0.0, 1.799], [-1.259, 0.727, 2.313], [-5.036, -1.454, 2.313], [0.0, 2.907, 2.313], [-2.518, 2.907, 2.313], [-3.777, 0.727, 2.313], [-1.262, 0.727, 3.851], [-5.038, -1.456, 3.853], [-0.002, 2.908, 3.851], [-2.521, 2.908, 3.85], [-3.779, 0.727, 3.85], [-2.521, 1.454, 4.362], [-5.038, 1.451, 4.365], [-1.261, 3.634, 4.36], [-0.002, 1.454, 4.364], [-3.778, -0.727, 4.363], [-0.001, 1.454, 5.904], [-3.783, -0.728, 5.902], [-5.036, 1.454, 5.903], [-2.524, 1.455, 5.904], [-1.261, 3.634, 5.902], [-5.036, 0.003, 6.412], [-3.782, 2.18, 6.418], [-2.525, -0.004, 6.417], [-1.261, 2.18, 6.416], [-6.294, -2.18, 6.417], [-5.042, 0.001, 7.947], [-3.784, 2.184, 7.959], [-6.298, 2.181, 7.96], [-1.262, 2.18, 7.95], [-2.521, -0.007, 7.964], [-3.782, 0.729, 8.452], [-6.296, 0.728, 8.469], [-1.262, 0.724, 8.47], [-5.04, -1.446, 8.482], [-2.522, 2.896, 8.484], [0.006, 2.947, 9.869], [-1.261, 0.695, 9.871], [-5.022, -1.428, 9.891], [-2.504, 2.882, 9.898], [-3.784, 0.735, 9.933], [-2.385, 1.476, 10.742], [-5.175, -0.028, 10.738], [-0.038, 0.147, 12.416], [-3.142, -0.927, 12.484], [-5.336, 0.088, 13.2], [-2.205, 1.201, 13.215], [-4.448, 2.254, 14.215], [-1.278, 3.353, 14.22], [-3.531, 0.082, 15.155], [-0.381, 1.175, 15.153], [-5.759, 1.166, 16.163], [-2.61, 2.256, 16.163], [-4.842, -1.02, 17.15], [-1.697, 0.07, 17.151], [-3.96, 1.169, 18.117], [-0.815, 2.259, 18.118], [-6.195, -2.109, 19.102], [-3.051, -1.018, 19.104], [-5.278, 0.066, 20.115], [-2.128, 1.158, 20.113]]}, "structure_relaxed_in_r2scan": {"lattice_angstrom": [[0.0, 4.361, 0.0], [-6.294, -2.18, 0.0], [1.844, 2.778, 37.388]], "species": ["Si", "Si", "W", "W", "Si", "Si", "Si", "Si", "O", "O", "O", "O", "O", "C", "C", "C", "C", "C", "C", "C", "C", "C", "C", "C", "C", "C", "C", "C", "C", "C", "C", "C", "C", "C", "C", "C", "C", "C", "C", "C", "C", "C", "C", "C", "C", "C", "C", "C", "C", "C", "C", "C", "C", "C", "C", "C", "C", "C", "C", "C", "C", "C", "C", "C", "C", "C", "C", "C", "C", "C", "C", "C", "C", "C", "C", "C", "C", "C", "C", "C", "C", "C", "C", "C", "C", "C", "C", "C", "C", "C", "C", "C", "C", "C", "C", "C", "C", "C", "C", "C", "C", "C", "C", "C", "C", "C", "C", "C", "C", "C", "C", "C", "C", "O", "O", "O", "O", "O", "Si", "Si", "Si", "Si", "W", "W", "Si", "Si", "Si", "Si", "W", "W", "Si", "Si", "Si", "Si", "W", "W", "Si", "Si"], "cartesian_positions_angstrom": [[0.048, 1.71, -16.293], [-3.109, 0.623, -16.289], [-5.339, 1.667, -15.285], [-2.201, 2.774, -15.253], [-4.424, -0.556, -14.545], [-1.229, 0.553, -14.527], [-5.154, 1.44, -12.819], [-2.382, 2.931, -12.818], [-3.765, 2.17, -11.997], [-5.043, 0.035, -11.946], [-2.527, -0.032, -11.945], [-1.261, 2.158, -11.924], [0.009, 0.023, -11.924], [-5.042, 0.013, -10.544], [-2.516, -0.005, -10.546], [-1.264, 2.18, -10.537], [-6.292, -2.177, -10.533], [-3.776, 2.177, -10.522], [-3.778, 0.725, -10.025], [-1.256, 0.728, -10.025], [-5.033, -1.446, -10.03], [-6.3, 0.728, -10.012], [-2.52, 2.908, -10.016], [-3.774, 0.729, -8.478], [-1.259, 0.723, -8.483], [-5.037, -1.448, -8.482], [0.004, 2.909, -8.477], [-2.522, 2.908, -8.478], [-5.033, 1.458, -7.963], [-2.515, 1.455, -7.965], [-1.258, 3.632, -7.965], [-3.779, -0.726, -7.966], [-0.002, 1.456, -7.967], [-5.031, 1.455, -6.419], [-3.781, -0.722, -6.424], [-2.521, 1.449, -6.423], [-1.257, 3.64, -6.424], [-0.002, 1.454, -6.425], [-5.038, 0.001, -5.908], [-3.776, 2.185, -5.909], [0.004, 4.363, -5.91], [-2.519, -0.003, -5.907], [-1.262, 2.184, -5.912], [-3.778, 2.18, -4.367], [-5.037, 0.005, -4.366], [0.003, 0.001, -4.369], [-1.261, 2.179, -4.369], [-2.517, -0.0, -4.368], [-5.035, -1.45, -3.855], [-2.519, 2.908, -3.854], [-3.775, 0.726, -3.854], [-0.004, 2.909, -3.854], [-1.258, 0.724, -3.853], [-5.036, -1.454, -2.313], [-2.518, 2.907, -2.313], [-3.777, 0.727, -2.313], [0.0, 2.907, -2.313], [-1.259, 0.727, -2.313], [-3.777, -0.727, -1.799], [-1.259, 3.634, -1.799], [-2.518, 1.454, -1.799], [-5.036, 1.454, -1.799], [0.0, 1.454, -1.799], [-3.777, -0.727, -0.257], [-1.259, 3.634, -0.257], [-2.518, 1.454, -0.257], [-5.036, 1.454, -0.257], [0.0, 1.454, -0.257], [-2.518, 0.0, 0.257], [0.0, 4.361, 0.257], [-1.259, 2.18, 0.257], [-3.777, 2.18, 0.257], [-5.036, 0.0, 0.257], [-2.518, 0.0, 1.799], [0.0, 4.361, 1.799], [-1.259, 2.18, 1.799], [-3.777, 2.18, 1.799], [-5.036, 0.0, 1.799], [-1.259, 0.727, 2.313], [-5.036, -1.454, 2.313], [0.0, 2.907, 2.313], [-2.518, 2.907, 2.313], [-3.777, 0.727, 2.313], [-1.261, 0.729, 3.855], [-5.033, -1.454, 3.852], [0.002, 2.905, 3.852], [-2.516, 2.908, 3.854], [-3.777, 0.725, 3.853], [-2.522, 1.454, 4.37], [-5.036, 1.454, 4.365], [-1.255, 3.635, 4.366], [0.003, 1.452, 4.367], [-3.774, -0.728, 4.37], [0.001, 1.454, 5.909], [-3.775, -0.728, 5.911], [-5.034, 1.453, 5.906], [-2.52, 1.452, 5.913], [-1.26, 3.63, 5.909], [-5.031, 0.001, 6.42], [-3.779, 2.179, 6.426], [-2.519, -0.003, 6.428], [-1.258, 2.177, 6.425], [-6.294, -2.181, 6.424], [-5.032, 0.002, 7.958], [-3.778, 2.185, 7.972], [-6.295, 2.176, 7.967], [-1.253, 2.174, 7.96], [-2.52, -0.008, 7.976], [-3.776, 0.732, 8.466], [-6.289, 0.724, 8.477], [-1.258, 0.718, 8.48], [-5.04, -1.445, 8.489], [-2.509, 2.893, 8.489], [0.006, 2.93, 9.865], [-1.265, 0.702, 9.871], [-5.028, -1.423, 9.889], [-2.506, 2.873, 9.891], [-3.781, 0.73, 9.942], [-2.394, 1.468, 10.765], [-5.168, -0.024, 10.762], [-0.016, 0.17, 12.471], [-3.115, -0.9, 12.491], [-5.338, 0.13, 13.197], [-2.199, 1.238, 13.228], [-4.429, 2.28, 14.232], [-1.29, 3.374, 14.237], [-3.535, 0.125, 15.178], [-0.39, 1.206, 15.171], [-5.763, 1.201, 16.175], [-2.622, 2.298, 16.183], [-4.852, -0.985, 17.18], [-1.708, 0.107, 17.184], [-3.982, 1.213, 18.148], [-0.838, 2.306, 18.152], [-6.222, -2.061, 19.156], [-3.068, -0.977, 19.147], [-5.301, 0.115, 20.161], [-2.156, 1.197, 20.155]]}}, {"contact_face": "(001)", "contact_strains_percent": [-0.2, -4.0], "area_angstrom2": 49.4, "formula": "C180O18Si38W15", "electron_barrier_eV": 1.51, "hole_barrier_eV": 3.78, "interface_energy_J_per_m2": -3.58, "k_mesh": [6, 2, 1], "largest_force_eV_per_angstrom": 0.263, "relaxation_settled": true, "thickest_mixed_layer_angstrom": 0.0, "contact_atoms": 53, "contact_atoms_over_3.6_angstrom_from_the_semiconductors": 45, "structure_from_the_learned_potential": {"lattice_angstrom": [[0.0, 4.361, 0.0], [-11.33, -2.18, 0.0], [0.503, 0.701, 38.564]], "species": ["W", "W", "W", "W", "W", "Si", "Si", "Si", "Si", "Si", "Si", "Si", "Si", "Si", "O", "O", "O", "O", "O", "O", "O", "O", "O", "C", "C", "C", "C", "C", "C", "C", "C", "C", "C", "C", "C", "C", "C", "C", "C", "C", "C", "C", "C", "C", "C", "C", "C", "C", "C", "C", "C", "C", "C", "C", "C", "C", "C", "C", "C", "C", "C", "C", "C", "C", "C", "C", "C", "C", "C", "C", "C", "C", "C", "C", "C", "C", "C", "C", "C", "C", "C", "C", "C", "C", "C", "C", "C", "C", "C", "C", "C", "C", "C", "C", "C", "C", "C", "C", "C", "C", "C", "C", "C", "C", "C", "C", "C", "C", "C", "C", "C", "C", "C", "C", "C", "C", "C", "C", "C", "C", "C", "C", "C", "C", "C", "C", "C", "C", "C", "C", "C", "C", "C", "C", "C", "C", "C", "C", "C", "C", "C", "C", "C", "C", "C", "C", "C", "C", "C", "C", "C", "C", "C", "C", "C", "C", "C", "C", "C", "C", "C", "C", "C", "C", "C", "C", "C", "C", "C", "C", "C", "C", "C", "C", "C", "C", "C", "C", "C", "C", "C", "C", "C", "C", "C", "C", "C", "C", "C", "C", "C", "C", "C", "C", "C", "C", "C", "C", "C", "C", "C", "C", "C", "O", "O", "O", "O", "O", "O", "O", "O", "O", "Si", "Si", "Si", "Si", "Si", "Si", "Si", "Si", "Si", "W", "W", "W", "W", "W", "Si", "Si", "Si", "Si", "Si", "Si", "Si", "Si", "Si", "Si", "W", "W", "W", "W", "W", "Si", "Si", "Si", "Si", "Si", "Si", "Si", "Si", "Si", "Si"], "cartesian_positions_angstrom": [[-0.617, 4.006, -14.378], [-9.689, -0.368, -14.351], [-2.876, 1.841, -14.352], [-7.422, 1.831, -14.334], [-5.142, -0.358, -14.333], [-0.617, 1.826, -13.061], [-7.423, -0.344, -13.038], [-5.143, 1.819, -13.035], [-9.707, 1.801, -13.01], [-2.855, -0.325, -13.011], [-7.567, -0.126, -10.762], [-5.014, 1.589, -10.759], [-10.169, 1.559, -10.731], [-2.414, -0.099, -10.731], [-8.787, 0.74, -9.946], [-6.29, 0.729, -9.943], [-3.802, 0.716, -9.944], [-1.282, 0.736, -9.931], [-11.298, 0.727, -9.927], [-10.023, -1.429, -9.895], [-2.554, 2.884, -9.899], [-5.054, 2.926, -9.872], [-7.533, 2.894, -9.879], [-1.265, 0.722, -8.501], [-11.323, 0.727, -8.499], [-10.067, -1.451, -8.48], [-2.517, 2.909, -8.482], [-5.034, 2.911, -8.456], [-7.552, -1.446, -8.461], [-3.778, 0.729, -8.437], [-8.808, 0.727, -8.436], [-6.294, 0.727, -8.429], [-11.332, -0.728, -7.992], [-1.256, 3.633, -7.979], [-2.513, 1.458, -7.974], [-10.074, 1.456, -7.963], [-7.552, 1.462, -7.964], [-3.773, 3.633, -7.956], [-5.035, 1.461, -7.953], [-6.294, -0.728, -7.949], [-8.812, -0.728, -7.956], [-1.249, 3.636, -6.43], [0.0, 1.455, -6.433], [-10.065, 1.453, -6.419], [-2.512, 1.455, -6.422], [-3.769, -0.725, -6.413], [-7.548, 1.458, -6.413], [-6.29, -0.722, -6.406], [-8.81, -0.722, -6.412], [-5.032, 1.451, -6.406], [0.006, 0.003, -5.912], [-1.253, 2.184, -5.913], [-2.508, 0.002, -5.909], [-10.07, 0.0, -5.906], [-6.29, 2.183, -5.898], [-8.809, 2.182, -5.906], [-3.77, 2.18, -5.903], [-7.551, 0.006, -5.899], [-5.028, -0.001, -5.895], [-11.329, -2.176, -4.367], [-1.258, 2.18, -4.368], [-7.553, 0.003, -4.362], [-10.073, 0.004, -4.365], [-2.515, -0.002, -4.367], [-6.295, 2.181, -4.359], [-8.811, 2.183, -4.365], [-5.036, -0.001, -4.358], [-3.776, 2.177, -4.362], [-5.034, 2.906, -3.849], [-2.517, 2.906, -3.854], [-3.774, 0.723, -3.851], [-0.002, 2.911, -3.856], [-1.259, 0.727, -3.856], [-8.812, 0.73, -3.853], [-10.07, -1.451, -3.855], [-6.294, 0.728, -3.848], [-7.553, -1.451, -3.85], [-5.036, 2.907, -2.313], [-2.518, 2.907, -2.313], [-3.777, 0.727, -2.313], [0.0, 2.907, -2.313], [-1.259, 0.727, -2.313], [-8.812, 0.727, -2.313], [-10.071, -1.454, -2.313], [-6.294, 0.727, -2.313], [-7.553, -1.454, -2.313], [-3.777, -0.727, -1.799], [-1.259, 3.634, -1.799], [-2.518, 1.454, -1.799], [-10.071, 1.454, -1.799], [0.0, 1.454, -1.799], [-7.553, 1.454, -1.799], [-8.812, -0.727, -1.799], [-5.036, 1.454, -1.799], [-6.294, -0.727, -1.799], [-3.777, -0.727, -0.257], [-1.259, 3.634, -0.257], [-2.518, 1.454, -0.257], [-10.071, 1.454, -0.257], [0.0, 1.454, -0.257], [-7.553, 1.454, -0.257], [-8.812, -0.727, -0.257], [-5.036, 1.454, -0.257], [-6.294, -0.727, -0.257], [-2.518, 0.0, 0.257], [0.0, 4.361, 0.257], [-1.259, 2.18, 0.257], [-8.812, 2.18, 0.257], [-10.071, 0.0, 0.257], [-6.294, 2.18, 0.257], [-7.553, 0.0, 0.257], [-3.777, 2.18, 0.257], [-5.036, 0.0, 0.257], [-2.518, 0.0, 1.799], [0.0, 4.361, 1.799], [-1.259, 2.18, 1.799], [-8.812, 2.18, 1.799], [-10.071, 0.0, 1.799], [-6.294, 2.18, 1.799], [-7.553, 0.0, 1.799], [-3.777, 2.18, 1.799], [-5.036, 0.0, 1.799], [-1.259, 0.727, 2.313], [-10.071, -1.454, 2.313], [0.0, 2.907, 2.313], [-7.553, -1.454, 2.313], [-8.812, 0.727, 2.313], [-5.036, 2.907, 2.313], [-6.294, 0.727, 2.313], [-2.518, 2.907, 2.313], [-3.777, 0.727, 2.313], [-1.259, 0.727, 3.853], [-10.072, -1.454, 3.853], [0.002, 2.906, 3.851], [-7.553, -1.454, 3.852], [-8.812, 0.726, 3.852], [-5.035, 2.907, 3.854], [-6.297, 0.725, 3.853], [-2.518, 2.906, 3.853], [-3.78, 0.726, 3.853], [-10.071, 1.453, 4.365], [-7.554, 1.454, 4.369], [-1.257, 3.633, 4.361], [-8.811, -0.727, 4.368], [-5.04, 1.452, 4.367], [-6.295, -0.729, 4.369], [-3.776, 3.634, 4.365], [-11.33, -0.726, 4.365], [-2.52, 1.452, 4.363], [-10.069, 1.452, 5.903], [-7.554, 1.453, 5.911], [-8.813, -0.725, 5.91], [-1.259, 3.635, 5.897], [-0.002, 1.451, 5.903], [-3.779, -0.729, 5.903], [-5.039, 1.453, 5.907], [-6.294, -0.727, 5.911], [-2.521, 1.453, 5.903], [-10.073, 0.0, 6.416], [-7.552, -0.001, 6.423], [-8.812, 2.181, 6.418], [0.001, 4.357, 6.41], [-6.295, 2.18, 6.422], [-1.26, 2.183, 6.411], [-5.037, 0.0, 6.419], [-3.781, 2.179, 6.415], [-2.519, -0.003, 6.41], [-10.07, 0.002, 7.958], [-7.551, -0.003, 7.968], [-8.81, 2.179, 7.959], [0.002, 0.005, 7.948], [-6.297, 2.177, 7.966], [-1.26, 2.182, 7.953], [-5.04, -0.002, 7.963], [-3.778, 2.179, 7.956], [-2.52, 0.001, 7.949], [-8.809, 0.728, 8.475], [-7.551, 2.906, 8.481], [-10.067, -1.455, 8.465], [-11.331, 0.733, 8.462], [-6.298, 0.726, 8.488], [-5.037, 2.905, 8.475], [-1.259, 0.725, 8.458], [-2.519, 2.909, 8.464], [-3.78, 0.723, 8.468], [-7.55, 2.908, 10.029], [-8.81, 0.721, 10.025], [-10.073, -1.449, 10.006], [-11.334, 0.718, 10.009], [-5.036, 2.904, 10.019], [-6.299, 0.727, 10.045], [-1.26, 0.726, 9.999], [-3.781, 0.727, 10.012], [-2.519, 2.894, 10.015], [-10.076, 1.454, 10.484], [-7.561, 1.459, 10.553], [-8.814, -0.73, 10.532], [-3.77, -0.727, 10.491], [-1.263, 3.633, 10.479], [-6.288, -0.728, 10.55], [-11.333, -0.733, 10.512], [-5.035, 1.452, 10.533], [-2.517, 1.443, 10.514], [-7.567, 1.444, 11.984], [-8.846, -0.704, 11.949], [-6.275, -0.729, 11.979], [-11.351, -0.747, 11.929], [-10.092, 1.473, 11.996], [-3.75, 3.62, 12.002], [-1.256, 3.64, 11.996], [-2.494, 1.474, 11.929], [-4.985, 1.428, 11.948], [-8.702, 2.279, 12.782], [-5.14, 2.801, 12.78], [-11.308, 0.596, 12.814], [-2.532, 0.135, 12.815], [-6.911, 0.344, 15.106], [-4.669, 2.557, 15.055], [-2.383, 0.337, 15.089], [-11.431, 0.353, 15.085], [-9.144, 2.497, 15.057], [-6.909, 2.526, 16.428], [-4.652, 0.363, 16.403], [-2.387, 2.523, 16.384], [-11.437, 2.531, 16.384], [-9.17, 0.332, 16.402], [-6.91, 0.345, 17.673], [-4.641, 2.538, 17.684], [-11.442, 0.348, 17.676], [-9.181, 2.515, 17.681], [-2.38, 0.344, 17.678], [-9.174, 0.341, 18.993], [-6.911, 2.526, 18.998], [-2.381, 2.528, 18.988], [-11.443, 2.527, 18.988], [-4.649, 0.352, 18.995], [-11.446, 0.347, 20.297], [-9.179, 2.524, 20.307], [-4.646, 2.531, 20.313], [-2.381, 0.351, 20.301], [-6.912, 0.348, 20.317], [-9.182, 0.341, 21.616], [-6.913, 2.528, 21.621], [-2.376, 2.532, 21.615], [-11.444, 2.526, 21.611], [-4.644, 0.348, 21.621], [-11.444, 0.344, 22.941], [-9.172, 2.515, 22.928], [-4.645, 2.524, 22.932], [-2.384, 0.357, 22.926], [-6.911, 0.348, 22.932]]}, "structure_relaxed_in_r2scan": {"lattice_angstrom": [[0.0, 4.361, 0.0], [-11.33, -2.18, 0.0], [0.508, 0.705, 38.588]], "species": ["W", "W", "W", "W", "W", "Si", "Si", "Si", "Si", "Si", "Si", "Si", "Si", "Si", "O", "O", "O", "O", "O", "O", "O", "O", "O", "C", "C", "C", "C", "C", "C", "C", "C", "C", "C", "C", "C", "C", "C", "C", "C", "C", "C", "C", "C", "C", "C", "C", "C", "C", "C", "C", "C", "C", "C", "C", "C", "C", "C", "C", "C", "C", "C", "C", "C", "C", "C", "C", "C", "C", "C", "C", "C", "C", "C", "C", "C", "C", "C", "C", "C", "C", "C", "C", "C", "C", "C", "C", "C", "C", "C", "C", "C", "C", "C", "C", "C", "C", "C", "C", "C", "C", "C", "C", "C", "C", "C", "C", "C", "C", "C", "C", "C", "C", "C", "C", "C", "C", "C", "C", "C", "C", "C", "C", "C", "C", "C", "C", "C", "C", "C", "C", "C", "C", "C", "C", "C", "C", "C", "C", "C", "C", "C", "C", "C", "C", "C", "C", "C", "C", "C", "C", "C", "C", "C", "C", "C", "C", "C", "C", "C", "C", "C", "C", "C", "C", "C", "C", "C", "C", "C", "C", "C", "C", "C", "C", "C", "C", "C", "C", "C", "C", "C", "C", "C", "C", "C", "C", "C", "C", "C", "C", "C", "C", "C", "C", "C", "C", "C", "C", "C", "C", "C", "C", "C", "O", "O", "O", "O", "O", "O", "O", "O", "O", "Si", "Si", "Si", "Si", "Si", "Si", "Si", "Si", "Si", "W", "W", "W", "W", "W", "Si", "Si", "Si", "Si", "Si", "Si", "Si", "Si", "Si", "Si", "W", "W", "W", "W", "W", "Si", "Si", "Si", "Si", "Si", "Si", "Si", "Si", "Si", "Si"], "cartesian_positions_angstrom": [[-0.618, 4.009, -14.346], [-9.652, -0.378, -14.357], [-2.912, 1.847, -14.35], [-7.403, 1.826, -14.351], [-5.169, -0.357, -14.353], [-0.609, 1.833, -12.916], [-7.423, -0.343, -13.056], [-5.146, 1.81, -13.058], [-9.71, 1.774, -13.028], [-2.862, -0.303, -13.024], [-7.587, -0.12, -10.826], [-5.014, 1.578, -10.827], [-10.224, 1.543, -10.798], [-2.382, -0.094, -10.784], [-8.809, 0.733, -9.938], [-6.298, 0.732, -9.941], [-3.798, 0.714, -9.937], [-1.289, 0.736, -9.889], [-11.305, 0.715, -9.888], [-10.051, -1.465, -9.878], [-2.537, 2.908, -9.874], [-5.049, 2.898, -9.868], [-7.546, 2.92, -9.867], [-1.27, 0.724, -8.498], [-11.321, 0.725, -8.497], [-10.074, -1.464, -8.493], [-2.518, 2.912, -8.49], [-5.04, 2.904, -8.48], [-7.556, -1.44, -8.479], [-3.786, 0.725, -8.465], [-8.813, 0.724, -8.466], [-6.299, 0.73, -8.457], [-11.334, -0.73, -7.984], [-1.256, 3.633, -7.97], [-2.526, 1.455, -7.976], [-10.071, 1.45, -7.962], [-7.558, 1.46, -7.972], [-3.78, 3.632, -7.962], [-5.04, 1.454, -7.962], [-6.295, -0.722, -7.955], [-8.82, -0.727, -7.964], [-1.259, 3.629, -6.43], [0.0, 1.452, -6.434], [-10.07, 1.453, -6.424], [-2.523, 1.452, -6.43], [-3.779, -0.73, -6.421], [-7.555, 1.456, -6.421], [-6.298, -0.719, -6.415], [-8.818, -0.727, -6.423], [-5.043, 1.449, -6.417], [-0.002, -0.001, -5.914], [-1.262, 2.176, -5.914], [-2.52, -0.002, -5.913], [-10.072, 0.002, -5.908], [-6.297, 2.185, -5.91], [-8.815, 2.18, -5.908], [-3.782, 2.175, -5.913], [-7.562, 0.002, -5.906], [-5.034, -0.002, -5.906], [-11.33, -2.183, -4.371], [-1.258, 2.178, -4.37], [-7.554, -0.001, -4.365], [-10.073, 0.0, -4.367], [-2.514, -0.0, -4.37], [-6.295, 2.18, -4.367], [-8.814, 2.18, -4.365], [-5.036, 0.001, -4.368], [-3.776, 2.181, -4.37], [-5.034, 2.907, -3.854], [-2.516, 2.906, -3.856], [-3.775, 0.726, -3.856], [-0.002, 2.907, -3.854], [-1.256, 0.726, -3.855], [-8.813, 0.726, -3.854], [-10.073, -1.453, -3.856], [-6.295, 0.725, -3.852], [-7.554, -1.455, -3.854], [-5.036, 2.907, -2.313], [-2.518, 2.907, -2.313], [-3.777, 0.727, -2.313], [0.0, 2.907, -2.313], [-1.259, 0.727, -2.313], [-8.812, 0.727, -2.313], [-10.071, -1.454, -2.313], [-6.294, 0.727, -2.313], [-7.553, -1.454, -2.313], [-3.777, -0.727, -1.799], [-1.259, 3.634, -1.799], [-2.518, 1.454, -1.799], [-10.071, 1.454, -1.799], [0.0, 1.454, -1.799], [-7.553, 1.454, -1.799], [-8.812, -0.727, -1.799], [-5.036, 1.454, -1.799], [-6.294, -0.727, -1.799], [-3.777, -0.727, -0.257], [-1.259, 3.634, -0.257], [-2.518, 1.454, -0.257], [-10.071, 1.454, -0.257], [0.0, 1.454, -0.257], [-7.553, 1.454, -0.257], [-8.812, -0.727, -0.257], [-5.036, 1.454, -0.257], [-6.294, -0.727, -0.257], [-2.518, 0.0, 0.257], [0.0, 4.361, 0.257], [-1.259, 2.18, 0.257], [-8.812, 2.18, 0.257], [-10.071, 0.0, 0.257], [-6.294, 2.18, 0.257], [-7.553, 0.0, 0.257], [-3.777, 2.18, 0.257], [-5.036, 0.0, 0.257], [-2.518, 0.0, 1.799], [0.0, 4.361, 1.799], [-1.259, 2.18, 1.799], [-8.812, 2.18, 1.799], [-10.071, 0.0, 1.799], [-6.294, 2.18, 1.799], [-7.553, 0.0, 1.799], [-3.777, 2.18, 1.799], [-5.036, 0.0, 1.799], [-1.259, 0.727, 2.313], [-10.071, -1.454, 2.313], [0.0, 2.907, 2.313], [-7.553, -1.454, 2.313], [-8.812, 0.727, 2.313], [-5.036, 2.907, 2.313], [-6.294, 0.727, 2.313], [-2.518, 2.907, 2.313], [-3.777, 0.727, 2.313], [-1.262, 0.726, 3.854], [-10.07, -1.451, 3.855], [0.0, 2.903, 3.852], [-7.554, -1.456, 3.856], [-8.814, 0.727, 3.855], [-5.035, 2.91, 3.854], [-6.293, 0.728, 3.855], [-2.517, 2.909, 3.853], [-3.775, 0.729, 3.856], [-10.074, 1.455, 4.365], [-7.553, 1.451, 4.372], [-1.257, 3.632, 4.367], [-8.811, -0.726, 4.37], [-5.035, 1.457, 4.369], [-6.295, -0.726, 4.369], [-3.776, 3.635, 4.367], [-11.332, -0.729, 4.367], [-2.517, 1.457, 4.368], [-10.068, 1.452, 5.906], [-7.553, 1.455, 5.913], [-8.812, -0.726, 5.911], [-1.264, 3.632, 5.908], [-0.001, 1.451, 5.908], [-3.781, -0.726, 5.908], [-5.039, 1.457, 5.91], [-6.298, -0.723, 5.911], [-2.52, 1.453, 5.908], [-10.072, -0.001, 6.424], [-7.556, 0.003, 6.426], [-8.812, 2.181, 6.424], [-0.001, 4.356, 6.419], [-6.296, 2.185, 6.425], [-1.261, 2.178, 6.423], [-5.039, 0.005, 6.422], [-3.778, 2.182, 6.42], [-2.523, -0.0, 6.421], [-10.074, -0.001, 7.966], [-7.559, 0.002, 7.968], [-8.813, 2.18, 7.966], [-0.002, 0.002, 7.959], [-6.299, 2.18, 7.969], [-1.259, 2.184, 7.966], [-5.038, -0.002, 7.965], [-3.778, 2.183, 7.962], [-2.524, -0.001, 7.962], [-8.819, 0.726, 8.486], [-7.555, 2.911, 8.486], [-10.074, -1.457, 8.477], [-11.33, 0.732, 8.473], [-6.299, 0.726, 8.49], [-5.037, 2.907, 8.478], [-1.263, 0.727, 8.47], [-2.519, 2.907, 8.476], [-3.782, 0.728, 8.477], [-7.55, 2.906, 10.026], [-8.816, 0.723, 10.029], [-10.07, -1.451, 10.018], [-11.33, 0.731, 10.016], [-5.037, 2.91, 10.016], [-6.299, 0.731, 10.038], [-1.259, 0.728, 10.01], [-3.787, 0.725, 10.019], [-2.518, 2.904, 10.025], [-10.074, 1.456, 10.518], [-7.564, 1.456, 10.555], [-8.808, -0.731, 10.549], [-3.776, -0.728, 10.519], [-1.26, 3.636, 10.509], [-6.287, -0.726, 10.551], [-11.33, -0.719, 10.53], [-5.04, 1.464, 10.552], [-2.523, 1.442, 10.529], [-7.581, 1.444, 11.946], [-8.83, -0.73, 11.933], [-6.271, -0.715, 11.942], [-11.341, -0.714, 11.917], [-10.09, 1.464, 11.99], [-3.771, 3.628, 11.991], [-1.257, 3.637, 11.992], [-2.513, 1.444, 11.916], [-5.011, 1.464, 11.936], [-8.676, 2.272, 12.841], [-5.189, 2.818, 12.851], [-11.308, 0.603, 12.88], [-2.549, 0.123, 12.875], [-6.895, 0.34, 14.967], [-4.665, 2.579, 15.079], [-2.382, 0.336, 15.104], [-11.431, 0.365, 15.11], [-9.154, 2.486, 15.078], [-6.91, 2.527, 16.396], [-4.612, 0.37, 16.404], [-2.358, 2.529, 16.398], [-11.452, 2.534, 16.406], [-9.202, 0.33, 16.402], [-6.908, 0.347, 17.645], [-4.644, 2.546, 17.694], [-11.435, 0.353, 17.708], [-9.173, 2.515, 17.695], [-2.379, 0.35, 17.705], [-9.171, 0.343, 18.988], [-6.908, 2.528, 18.971], [-2.373, 2.533, 18.996], [-11.441, 2.531, 18.999], [-4.645, 0.357, 18.984], [-11.441, 0.349, 20.331], [-9.173, 2.524, 20.32], [-4.642, 2.535, 20.312], [-2.376, 0.356, 20.326], [-6.908, 0.348, 20.302], [-9.177, 0.343, 21.647], [-6.908, 2.53, 21.637], [-2.373, 2.539, 21.653], [-11.44, 2.531, 21.666], [-4.646, 0.352, 21.64], [-11.44, 0.352, 22.991], [-9.176, 2.513, 22.94], [-4.638, 2.531, 22.931], [-2.376, 0.368, 22.945], [-6.913, 0.35, 22.928]]}}, {"contact_face": "(101)", "contact_strains_percent": [4.5, 3.3], "area_angstrom2": 43.9, "formula": "C176O16Si30W12", "electron_barrier_eV": 3.2, "hole_barrier_eV": 2.1, "interface_energy_J_per_m2": -4.62, "k_mesh": [4, 4, 1], "largest_force_eV_per_angstrom": 0.302, "relaxation_settled": true, "thickest_mixed_layer_angstrom": 0.0, "contact_atoms": 42, "contact_atoms_over_3.6_angstrom_from_the_semiconductors": 36, "structure_from_the_learned_potential": {"lattice_angstrom": [[-1.259, 6.541, 0.0], [-6.294, -2.18, 0.0], [1.794, 1.375, 39.198]], "species": ["Si", "Si", "Si", "W", "W", "W", "Si", "Si", "Si", "Si", "Si", "Si", "O", "O", "O", "O", "O", "O", "O", "O", "C", "C", "C", "C", "C", "C", "C", "C", "C", "C", "C", "C", "C", "C", "C", "C", "C", "C", "C", "C", "C", "C", "C", "C", "C", "C", "C", "C", "C", "C", "C", "C", "C", "C", "C", "C", "C", "C", "C", "C", "C", "C", "C", "C", "C", "C", "C", "C", "C", "C", "C", "C", "C", "C", "C", "C", "C", "C", "C", "C", "C", "C", "C", "C", "C", "C", "C", "C", "C", "C", "C", "C", "C", "C", "C", "C", "C", "C", "C", "C", "C", "C", "C", "C", "C", "C", "C", "C", "C", "C", "C", "C", "C", "C", "C", "C", "C", "C", "C", "C", "C", "C", "C", "C", "C", "C", "C", "C", "C", "C", "C", "C", "C", "C", "C", "C", "C", "C", "C", "C", "C", "C", "C", "C", "C", "C", "C", "C", "C", "C", "C", "C", "C", "C", "C", "C", "C", "C", "C", "C", "C", "C", "C", "C", "C", "C", "C", "C", "C", "C", "C", "C", "C", "C", "C", "C", "C", "C", "C", "C", "C", "C", "C", "C", "C", "C", "C", "C", "C", "C", "C", "C", "C", "C", "C", "C", "O", "O", "O", "O", "O", "O", "O", "O", "Si", "Si", "Si", "Si", "Si", "Si", "W", "W", "W", "Si", "Si", "Si", "Si", "Si", "Si", "W", "W", "W", "Si", "Si", "Si", "Si", "Si", "Si", "W", "W", "W", "Si", "Si", "Si"], "cartesian_positions_angstrom": [[-6.971, 2.576, -16.224], [-4.012, -1.061, -16.226], [-2.341, 1.831, -16.226], [-6.223, 0.227, -15.25], [-4.565, 3.099, -15.251], [-1.58, -0.539, -15.241], [-6.792, 4.451, -14.519], [-2.209, 3.665, -14.52], [-3.846, 0.773, -14.507], [-4.829, 3.036, -12.791], [-6.303, 0.477, -12.788], [-2.603, 5.866, -12.733], [-6.225, 2.135, -12.046], [-2.51, 4.387, -11.962], [-1.279, 6.534, -11.963], [-3.749, 2.184, -11.927], [-5.019, -0.024, -11.925], [-5.059, 4.379, -11.924], [-1.289, 2.185, -11.922], [-2.563, 0.021, -11.913], [-2.515, 4.371, -10.544], [-1.264, 6.54, -10.545], [-6.286, 2.176, -10.534], [-3.773, 2.184, -10.531], [-5.037, -0.002, -10.53], [-5.041, 4.363, -10.526], [-1.26, 2.184, -10.523], [-2.526, 0.008, -10.523], [-1.255, 5.088, -10.032], [-5.039, -1.454, -10.015], [-2.516, 2.914, -10.018], [-3.778, 0.73, -10.01], [-1.262, 0.726, -10.003], [-3.779, 5.092, -10.008], [-5.034, 2.908, -10.008], [-6.294, 0.726, -10.005], [-1.253, 5.088, -8.48], [-3.779, 5.085, -8.471], [-5.038, -1.457, -8.473], [-1.256, 0.729, -8.47], [-2.514, 2.91, -8.474], [-3.777, 0.73, -8.471], [-5.038, 2.905, -8.472], [-6.293, 0.728, -8.47], [-2.516, 5.814, -7.962], [-1.256, 3.638, -7.958], [-6.294, 3.632, -7.956], [-2.515, 1.454, -7.96], [-3.779, -0.725, -7.958], [-6.293, -0.729, -7.956], [-3.774, 3.631, -7.96], [-5.038, 1.454, -7.956], [-2.516, 5.818, -6.417], [-6.295, 3.633, -6.416], [-2.518, 1.454, -6.419], [-3.777, -0.725, -6.42], [-1.258, 3.634, -6.417], [-3.776, 3.635, -6.42], [-6.295, -0.726, -6.417], [-5.034, 1.453, -6.421], [-5.037, 4.362, -5.905], [-1.256, 6.542, -5.905], [-2.52, 0.0, -5.906], [-2.516, 4.362, -5.905], [-1.259, 2.181, -5.907], [-5.035, 0.0, -5.908], [-6.292, 2.179, -5.906], [-3.778, 2.181, -5.904], [-5.032, 4.362, -4.365], [-6.293, -2.181, -4.366], [-5.035, -0.001, -4.37], [-2.516, -0.003, -4.366], [-3.778, 2.18, -4.367], [-2.519, 4.358, -4.365], [-1.258, 2.179, -4.369], [-6.295, 2.182, -4.367], [-5.034, -1.452, -3.851], [-6.293, 0.727, -3.853], [-3.774, 5.087, -3.849], [-3.776, 0.726, -3.852], [-5.036, 2.908, -3.851], [-1.261, 5.086, -3.852], [-1.258, 0.727, -3.852], [-2.518, 2.902, -3.852], [-5.036, -1.454, -2.313], [-6.294, 0.727, -2.313], [-3.777, 5.088, -2.313], [-3.777, 0.727, -2.313], [-5.036, 2.907, -2.313], [-1.259, 5.088, -2.313], [-1.259, 0.727, -2.313], [-2.518, 2.907, -2.313], [-3.777, -0.727, -1.799], [-5.036, 1.454, -1.799], [-2.518, 5.814, -1.799], [-2.518, 1.454, -1.799], [-3.777, 3.634, -1.799], [-6.294, 3.634, -1.799], [-6.294, -0.727, -1.799], [-1.259, 3.634, -1.799], [-3.777, -0.727, -0.257], [-5.036, 1.454, -0.257], [-2.518, 5.814, -0.257], [-2.518, 1.454, -0.257], [-3.777, 3.634, -0.257], [-6.294, 3.634, -0.257], [-6.294, -0.727, -0.257], [-1.259, 3.634, -0.257], [-2.518, 0.0, 0.257], [-3.777, 2.18, 0.257], [-6.294, -2.18, 0.257], [-1.259, 2.18, 0.257], [-2.518, 4.361, 0.257], [-5.036, 4.361, 0.257], [-5.036, 0.0, 0.257], [-6.294, 2.18, 0.257], [-2.518, 0.0, 1.799], [-3.777, 2.18, 1.799], [-6.294, -2.18, 1.799], [-1.259, 2.18, 1.799], [-2.518, 4.361, 1.799], [-5.036, 4.361, 1.799], [-5.036, 0.0, 1.799], [-6.294, 2.18, 1.799], [-1.259, 0.727, 2.313], [-2.518, 2.907, 2.313], [-5.036, -1.454, 2.313], [-6.294, 0.727, 2.313], [-1.259, 5.088, 2.313], [-3.777, 5.088, 2.313], [-3.777, 0.727, 2.313], [-5.036, 2.907, 2.313], [-1.258, 0.726, 3.85], [-2.515, 2.908, 3.851], [-5.036, -1.45, 3.852], [-6.297, 0.73, 3.851], [-1.257, 5.087, 3.852], [-3.774, 5.088, 3.852], [-3.78, 0.724, 3.851], [-5.035, 2.905, 3.853], [-2.516, 5.815, 4.361], [-6.296, -0.723, 4.357], [-5.038, 1.451, 4.36], [-3.775, 3.634, 4.362], [-1.259, 3.634, 4.365], [-6.292, 3.637, 4.361], [-3.775, -0.728, 4.364], [-2.519, 1.451, 4.359], [-2.521, 5.818, 5.9], [-3.783, 3.637, 5.9], [-5.032, 1.454, 5.899], [-1.26, 3.635, 5.903], [-6.293, -0.727, 5.896], [-6.291, 3.637, 5.902], [-3.777, -0.728, 5.902], [-2.518, 1.456, 5.901], [-2.522, 4.361, 6.412], [-2.522, 0.002, 6.416], [-3.775, 2.185, 6.414], [-5.036, 0.0, 6.411], [-1.259, 6.542, 6.412], [-6.292, 2.18, 6.412], [-1.256, 2.179, 6.411], [-5.035, 4.365, 6.416], [-2.52, 4.364, 7.946], [-6.295, 2.179, 7.954], [-2.516, 0.001, 7.954], [-5.038, 0.0, 7.952], [-7.553, 4.364, 7.953], [-3.775, 2.184, 7.952], [-5.033, 4.363, 7.952], [-1.255, 2.183, 7.951], [-2.512, 2.914, 8.46], [-3.777, 0.728, 8.463], [-5.033, -1.454, 8.466], [-3.775, 5.087, 8.458], [-1.263, 5.084, 8.458], [-1.258, 0.731, 8.469], [-5.036, 2.906, 8.47], [-6.296, 0.73, 8.474], [-2.519, 2.911, 9.997], [-5.033, -1.457, 10.0], [-3.776, 0.725, 9.999], [-3.775, 5.09, 9.996], [-1.259, 5.091, 9.997], [-1.256, 0.728, 10.013], [-5.034, 2.903, 10.015], [-6.295, 0.729, 10.028], [-2.515, 1.455, 10.515], [-3.769, -0.731, 10.512], [-3.778, 3.638, 10.521], [-6.29, 3.631, 10.515], [-1.266, 3.64, 10.525], [-2.518, 5.816, 10.528], [-5.035, 1.448, 10.536], [-6.288, -0.724, 10.536], [-2.496, 1.442, 11.914], [-3.738, -0.755, 11.904], [-3.798, 3.639, 11.917], [-2.538, 5.838, 11.924], [-6.261, 3.614, 11.912], [-5.029, 1.436, 11.954], [-6.274, -0.727, 11.955], [-1.333, 3.679, 12.038], [-4.951, -0.049, 12.718], [-2.726, 2.784, 12.78], [-1.252, 5.336, 12.776], [-3.704, 5.041, 14.49], [-5.34, 2.148, 14.506], [-0.758, 1.363, 14.508], [-4.713, -0.191, 15.222], [-2.987, 2.712, 15.234], [-1.329, 5.584, 15.233], [-6.875, 1.059, 16.209], [-5.212, 3.984, 16.21], [-2.283, 0.335, 16.21], [-2.707, 4.465, 17.147], [-6.07, -1.349, 17.143], [-4.389, 1.563, 17.144], [-3.627, -0.819, 18.138], [-1.95, 2.089, 18.142], [-6.566, 2.819, 18.14], [-5.806, 0.442, 19.113], [-4.128, 3.347, 19.117], [-1.19, -0.285, 19.116], [-1.629, 3.844, 20.064], [-6.246, 4.569, 20.068], [-3.308, 0.935, 20.065], [-3.812, 5.104, 21.041], [-0.877, 1.47, 21.044], [-5.491, 2.193, 21.042], [-4.724, -0.183, 22.036], [-3.05, 2.725, 22.033], [-1.37, 5.628, 22.036]]}, "structure_relaxed_in_r2scan": {"lattice_angstrom": [[-1.259, 6.541, 0.0], [-6.294, -2.18, 0.0], [1.735, 1.416, 39.145]], "species": ["Si", "Si", "Si", "W", "W", "W", "Si", "Si", "Si", "Si", "Si", "Si", "O", "O", "O", "O", "O", "O", "O", "O", "C", "C", "C", "C", "C", "C", "C", "C", "C", "C", "C", "C", "C", "C", "C", "C", "C", "C", "C", "C", "C", "C", "C", "C", "C", "C", "C", "C", "C", "C", "C", "C", "C", "C", "C", "C", "C", "C", "C", "C", "C", "C", "C", "C", "C", "C", "C", "C", "C", "C", "C", "C", "C", "C", "C", "C", "C", "C", "C", "C", "C", "C", "C", "C", "C", "C", "C", "C", "C", "C", "C", "C", "C", "C", "C", "C", "C", "C", "C", "C", "C", "C", "C", "C", "C", "C", "C", "C", "C", "C", "C", "C", "C", "C", "C", "C", "C", "C", "C", "C", "C", "C", "C", "C", "C", "C", "C", "C", "C", "C", "C", "C", "C", "C", "C", "C", "C", "C", "C", "C", "C", "C", "C", "C", "C", "C", "C", "C", "C", "C", "C", "C", "C", "C", "C", "C", "C", "C", "C", "C", "C", "C", "C", "C", "C", "C", "C", "C", "C", "C", "C", "C", "C", "C", "C", "C", "C", "C", "C", "C", "C", "C", "C", "C", "C", "C", "C", "C", "C", "C", "C", "C", "C", "C", "C", "C", "O", "O", "O", "O", "O", "O", "O", "O", "Si", "Si", "Si", "Si", "Si", "Si", "W", "W", "W", "Si", "Si", "Si", "Si", "Si", "Si", "W", "W", "W", "Si", "Si", "Si", "Si", "Si", "Si", "W", "W", "W", "Si", "Si", "Si"], "cartesian_positions_angstrom": [[-6.937, 2.555, -16.186], [-3.971, -1.085, -16.194], [-2.303, 1.805, -16.195], [-6.218, 0.234, -15.232], [-4.568, 3.092, -15.231], [-1.576, -0.542, -15.224], [-6.77, 4.447, -14.574], [-2.198, 3.643, -14.575], [-3.794, 0.74, -14.541], [-4.825, 3.03, -12.79], [-6.298, 0.493, -12.792], [-2.619, 5.871, -12.743], [-6.22, 2.143, -12.057], [-2.531, 4.391, -11.976], [-1.291, 6.531, -11.976], [-3.745, 2.183, -11.92], [-5.026, -0.015, -11.919], [-5.062, 4.371, -11.919], [-1.282, 2.205, -11.921], [-2.562, 0.022, -11.9], [-2.521, 4.366, -10.561], [-1.265, 6.541, -10.56], [-6.28, 2.174, -10.538], [-3.767, 2.177, -10.531], [-5.032, -0.005, -10.53], [-5.04, 4.359, -10.527], [-1.26, 2.183, -10.529], [-2.527, 0.004, -10.518], [-1.254, 5.085, -10.053], [-5.039, -1.457, -10.03], [-2.515, 2.912, -10.031], [-3.78, 0.726, -10.011], [-1.259, 0.73, -10.016], [-3.78, 5.085, -10.016], [-5.029, 2.902, -10.016], [-6.29, 0.726, -10.017], [-1.257, 5.083, -8.488], [-3.777, 5.084, -8.479], [-5.04, -1.46, -8.482], [-1.256, 0.73, -8.478], [-2.516, 2.914, -8.484], [-3.78, 0.729, -8.473], [-5.037, 2.904, -8.472], [-6.296, 0.728, -8.472], [-2.519, 5.814, -7.971], [-1.258, 3.634, -7.963], [-6.296, 3.629, -7.966], [-2.518, 1.456, -7.965], [-3.778, -0.728, -7.967], [-6.292, -0.729, -7.96], [-3.775, 3.633, -7.962], [-5.039, 1.453, -7.958], [-2.516, 5.814, -6.428], [-6.296, 3.63, -6.425], [-2.519, 1.454, -6.425], [-3.779, -0.729, -6.425], [-1.261, 3.635, -6.422], [-3.777, 3.633, -6.421], [-6.294, -0.727, -6.42], [-5.036, 1.452, -6.42], [-5.037, 4.359, -5.909], [-1.258, 6.539, -5.91], [-2.518, -0.0, -5.912], [-2.518, 4.362, -5.909], [-1.261, 2.179, -5.908], [-5.035, -0.002, -5.906], [-6.296, 2.178, -5.906], [-3.777, 2.18, -5.908], [-5.039, 4.359, -4.367], [-6.296, -2.18, -4.368], [-5.036, 0.0, -4.366], [-2.519, -0.001, -4.369], [-3.777, 2.178, -4.367], [-2.519, 4.358, -4.368], [-1.258, 2.182, -4.365], [-6.295, 2.181, -4.365], [-5.037, -1.453, -3.854], [-6.293, 0.727, -3.853], [-3.778, 5.086, -3.856], [-3.776, 0.726, -3.855], [-5.033, 2.905, -3.855], [-1.261, 5.088, -3.854], [-1.26, 0.726, -3.855], [-2.52, 2.905, -3.854], [-5.036, -1.454, -2.313], [-6.294, 0.727, -2.313], [-3.777, 5.088, -2.313], [-3.777, 0.727, -2.313], [-5.036, 2.907, -2.313], [-1.259, 5.088, -2.313], [-1.259, 0.727, -2.313], [-2.518, 2.907, -2.313], [-3.777, -0.727, -1.799], [-5.036, 1.454, -1.799], [-2.518, 5.814, -1.799], [-2.518, 1.454, -1.799], [-3.777, 3.634, -1.799], [-6.294, 3.634, -1.799], [-6.294, -0.727, -1.799], [-1.259, 3.634, -1.799], [-3.777, -0.727, -0.257], [-5.036, 1.454, -0.257], [-2.518, 5.814, -0.257], [-2.518, 1.454, -0.257], [-3.777, 3.634, -0.257], [-6.294, 3.634, -0.257], [-6.294, -0.727, -0.257], [-1.259, 3.634, -0.257], [-2.518, 0.0, 0.257], [-3.777, 2.18, 0.257], [-6.294, -2.18, 0.257], [-1.259, 2.18, 0.257], [-2.518, 4.361, 0.257], [-5.036, 4.361, 0.257], [-5.036, 0.0, 0.257], [-6.294, 2.18, 0.257], [-2.518, 0.0, 1.799], [-3.777, 2.18, 1.799], [-6.294, -2.18, 1.799], [-1.259, 2.18, 1.799], [-2.518, 4.361, 1.799], [-5.036, 4.361, 1.799], [-5.036, 0.0, 1.799], [-6.294, 2.18, 1.799], [-1.259, 0.727, 2.313], [-2.518, 2.907, 2.313], [-5.036, -1.454, 2.313], [-6.294, 0.727, 2.313], [-1.259, 5.088, 2.313], [-3.777, 5.088, 2.313], [-3.777, 0.727, 2.313], [-5.036, 2.907, 2.313], [-1.258, 0.724, 3.854], [-2.519, 2.908, 3.854], [-5.042, -1.452, 3.855], [-6.293, 0.726, 3.853], [-1.256, 5.087, 3.853], [-3.774, 5.087, 3.854], [-3.777, 0.728, 3.856], [-5.034, 2.908, 3.852], [-2.514, 5.812, 4.368], [-6.298, -0.725, 4.374], [-5.035, 1.455, 4.369], [-3.777, 3.634, 4.367], [-1.258, 3.633, 4.367], [-6.292, 3.634, 4.365], [-3.778, -0.728, 4.364], [-2.515, 1.454, 4.366], [-2.52, 5.814, 5.907], [-3.776, 3.631, 5.907], [-5.036, 1.457, 5.911], [-1.26, 3.634, 5.909], [-6.294, -0.73, 5.915], [-6.297, 3.634, 5.906], [-3.779, -0.727, 5.91], [-2.519, 1.453, 5.909], [-2.52, 4.362, 6.418], [-2.517, -0.001, 6.423], [-3.776, 2.18, 6.427], [-5.038, 0.004, 6.428], [-1.263, 6.536, 6.425], [-6.296, 2.18, 6.426], [-1.258, 2.18, 6.423], [-5.036, 4.356, 6.423], [-2.52, 4.362, 7.956], [-6.299, 2.179, 7.967], [-2.518, 0.005, 7.965], [-5.038, -0.002, 7.973], [-7.555, 4.357, 7.965], [-3.777, 2.18, 7.967], [-5.042, 4.353, 7.966], [-1.263, 2.184, 7.964], [-2.517, 2.913, 8.474], [-3.78, 0.73, 8.476], [-5.042, -1.458, 8.479], [-3.781, 5.087, 8.473], [-1.263, 5.082, 8.473], [-1.253, 0.732, 8.481], [-5.038, 2.896, 8.483], [-6.302, 0.729, 8.487], [-2.532, 2.912, 10.016], [-5.043, -1.458, 10.018], [-3.774, 0.728, 10.013], [-3.778, 5.091, 10.012], [-1.269, 5.095, 10.014], [-1.263, 0.728, 10.027], [-5.04, 2.905, 10.029], [-6.307, 0.731, 10.053], [-2.517, 1.458, 10.528], [-3.774, -0.732, 10.514], [-3.79, 3.641, 10.534], [-6.298, 3.628, 10.534], [-1.282, 3.647, 10.531], [-2.527, 5.821, 10.531], [-5.036, 1.448, 10.56], [-6.299, -0.726, 10.559], [-2.49, 1.437, 11.921], [-3.734, -0.749, 11.897], [-3.814, 3.632, 11.923], [-2.524, 5.844, 11.92], [-6.27, 3.624, 11.928], [-5.036, 1.423, 11.978], [-6.269, -0.707, 11.975], [-1.333, 3.674, 12.054], [-4.936, -0.056, 12.742], [-2.729, 2.782, 12.787], [-1.254, 5.328, 12.793], [-3.76, 5.076, 14.541], [-5.356, 2.173, 14.574], [-0.783, 1.369, 14.574], [-4.719, -0.183, 15.224], [-2.986, 2.724, 15.23], [-1.336, 5.582, 15.232], [-6.911, 1.081, 16.186], [-5.25, 4.011, 16.195], [-2.323, 0.36, 16.194], [-2.737, 4.484, 17.121], [-6.094, -1.323, 17.134], [-4.42, 1.577, 17.133], [-3.652, -0.8, 18.12], [-1.978, 2.108, 18.114], [-6.591, 2.836, 18.115], [-5.84, 0.464, 19.095], [-4.161, 3.37, 19.1], [-1.225, -0.264, 19.096], [-1.658, 3.862, 20.045], [-6.272, 4.588, 20.05], [-3.335, 0.956, 20.049], [-3.841, 5.125, 21.031], [-0.909, 1.492, 21.026], [-5.522, 2.216, 21.03], [-4.76, -0.166, 22.011], [-3.082, 2.748, 22.023], [-1.399, 5.656, 22.011]]}}], "notes_on_the_results": {"notes": ["the search could add or remove atoms at the chemical potentials given, as if from a reservoir, and the interface energy includes what that gained; had the two crystals been their only source, with pure elements left over, the same cells would give −4.10 J/m², or less if those elements reacted in turn"]}, "run_times": ["structure search with the learned potential PET-MAD, 5 runs (138 to 251 atoms): 731 to 1,198 s each on 16 vCPUs (AMD EPYC, Intel Xeon).", "r²SCAN relaxation in our DFT code, 4 runs (138 to 251 atoms): 141 to 614 s each on 16 vCPUs (AMD EPYC, Intel Xeon).", "r²SCAN single point in our DFT code, 4 runs (138 to 251 atoms): 133 to 952 s each on 16 vCPUs (AMD EPYC, Intel Xeon)."]}